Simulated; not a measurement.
{"formula": "SrPd2Al", "space_group": "P6_3/mmc", "property": "Bader charges", "method": {"name": "r²SCAN, with Bader's analysis of the density", "program": "our DFT code", "known_error": "In our tests on over 100 crystals, our DFT code's and VASP's mean charges of an element differed by 0.01 e in the median, and by about 0.3 e at most, in perchlorates, where our DFT code's match a calculation with all the electrons."}, "notes": ["A Bader charge is not an oxidation state: in a salt it's usually smaller, and in an alloy it also counts how the atoms share the space.", "Our own script averages the atoms' charges, and gives any maximum of the density on a bond between two like atoms of a non-metal or metalloid to those atoms.", "Electrons between the atoms, as in an electride, count as an atom's unless the density has a maximum there."], "structure": {"cell": {"a": 4.347, "c": 10.746}, "sites": [["Sr", "2c", "1/3", "2/3", 0.25], ["Pd", "4f", "1/3", "2/3", 0.5517], ["Al", "2a", 0, 0, 0]], "relaxed_in": "r²SCAN", "starting_structure": "a calculated one from the Alexandria database"}, "values": {"mean_charges_e": {"Sr": 1.39, "Pd": -1.43, "Al": 1.47}, "mean_basin_volumes_Å3": {"Sr": 20.2, "Pd": 27.9, "Al": 12.0}}, "ground_state": {"method": "r²SCAN", "program": "our DFT code", "energy_above_hull_meV_per_atom": 23, "magnetic_order": "none"}, "notes_on_the_results": {"notes": ["The remaining notes are on the crystal's structure and ground state.", "Another structure of this formula, one from Alexandria in space group Pmmn, lies 13 meV per atom below the crystal."]}, "run_times": {"this_property": ["Our DFT code, r²SCAN single point with Bader charges (8 atoms, 720 k-points): 32 s on 4 vCPUs (Intel Xeon)."]}}